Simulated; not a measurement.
{"formula": "C13H20ClGaN2O2", "space_group": "P-1", "property": "refractive index and optical absorption", "method": {"name": "r²SCAN+rVV10 by independent particles, moved to HSE06's gap, without excitons, local fields, phonons or spin–orbit coupling", "program": "dft", "known_error": "In our tests on three crystals of molecules or rare-gas atoms the refractive index was 6 to 9% too high, partly because their relaxed cells are denser than the measured ones."}, "notes": ["Local fields, which are strong in a molecule or a molecular ion, would lower the index most along its bonds, and can halve the birefringence, though they hardly changed a carbonate's.", "The onsets rest on HSE06's gap, which is too narrow in such crystals, and leave out excitons, which lower a real edge and so take back much of that error, or reverse it. In our two tests, that gap lay 0.3 and 0.4 eV above the measured edge of absorption.", "Coordinates of k are in the reciprocal axes of the conventional cell.", "The remaining notes are on the crystal's structure and ground state.", "In a crystal of molecules, the gap in r²SCAN+rVV10 was typically 35 to 45% narrower than by G₀W₀ in our tests."], "structure": {"cell": {"a": 7.332, "b": 8.527, "c": 12.26, "alpha": 72.42, "beta": 75.76, "gamma": 76.01}, "sites": [["N", "2i", 0.0917, 0.2995, 0.1275], ["N", "2i", 0.145, 0.4287, 0.3018], ["H", "2i", 0.0738, 0.0483, 0.8395], ["H", "2i", 0.1075, 0.2522, 0.588], ["H", "2i", 0.0983, 0.6196, 0.0733], ["H", "2i", 0.1335, 0.9041, 0.3182], ["H", "2i", 0.1965, 1.0029, 0.409], ["H", "2i", 0.2192, 0.9412, 0.0469], ["H", "2i", 0.2354, 0.6603, 0.2243], ["H", "2i", 0.2753, 0.3922, 0.9724], ["H", "2i", 0.2954, 0.1317, 0.9643], ["H", "2i", 0.3432, 0.8183, 0.3812], ["H", "2i", 0.3442, 0.6135, 0.0255], ["H", "2i", 0.3408, 0.3961, 0.5273], ["H", "2i", 0.3726, 0.0261, 0.0969], ["H", "2i", 0.3628, 0.5518, 0.3929], ["H", "2i", 0.391, 0.2949, 0.0924], ["H", "2i", 0.4108, 0.0382, 0.7649], ["H", "2i", 0.4174, 0.4836, 0.216], ["H", "2i", 0.4204, 0.9783, 0.6377], ["H", "2i", 0.4421, 0.154, 0.2599], ["H", "2i", 0.4829, 0.3473, 0.3976], ["Ga", "2i", 0.0784, 0.6152, 0.7433], ["C", "2i", 0.0689, 0.2797, 0.5035], ["C", "2i", 0.0814, 0.1522, 0.1163], ["C", "2i", 0.0846, 0.7824, 0.5017], ["C", "2i", 0.0832, 0.9215, 0.8352], ["C", "2i", 0.1815, 0.3783, 0.4083], ["C", "2i", 0.1944, 0.8828, 0.395], ["C", "2i", 0.2382, 0.5457, 0.0892], ["C", "2i", 0.2513, 0.0565, 0.0524], ["C", "2i", 0.2577, 0.8404, 0.7856], ["C", "2i", 0.2599, 0.3764, 0.066], ["C", "2i", 0.2671, 0.5343, 0.2103], ["C", "2i", 0.3503, 0.4214, 0.4338], ["C", "2i", 0.4218, 0.9312, 0.7313], ["O", "2i", 0.1477, 0.7624, 0.596], ["O", "2i", 0.2882, 0.6876, 0.7801], ["Cl", "2i", 0.2478, 0.3545, 0.7635]], "relaxed_in": "r²SCAN+rVV10", "starting_structure": "a measured one from the Crystallography Open Database"}, "values": {"refractive_index_at_long_wavelengths": 1.73, "electronic_permittivity": 2.99, "refractive_index_at_589_nm": 1.78, "refractive_index_at_589_nm_by_polarisation": {"at 51° from c": 1.68, "at 39° from b": 1.71, "at 33° from a": 1.93}, "birefringence_at_long_wavelengths": 0.187, "birefringence_at_589_nm": 0.243, "abbe_number": 19, "onset_of_direct_absorption_at_1_per_μm_eV": 3.94, "onset_above_band_gap_eV": 0.02, "onset_of_direct_absorption_at_10_per_μm_eV": 4.11, "direct_absorption_at_589_nm_per_μm": 0, "efficiency_of_an_ideal_solar_cell_0.5_μm_thick_by_direct_absorption_percent": 0.0}, "ground_state": {"method": "r²SCAN+rVV10", "program": "dft", "energy_above_hull_meV_per_atom": 148, "magnetic_order": "none"}, "notes_on_the_results": {"notes": ["Every transition is moved up by 0.78 eV, which makes the least direct gap 3.93 eV, as in HSE06. That is also its band gap, to within 0.02 eV.", "The transition across r²SCAN+rVV10's least direct gap, at the zone-boundary point k = (0, 0.5, 0.5), is forbidden or nearly so: its Kane energy 2|p|²/m is under 0.01 eV. The first transition at that point whose mean Kane energy is 1 eV or more lies 0.20 eV higher.", "Some polarisation reaches 1 per μm at 3.93 eV, and at 4.10 eV all of them do, a spread of 0.17 eV. The first polarisation lies at 22° from a and the last at 30° from b, 85° apart.", "Up to 11 eV, the mean ε₂, smoothed by 0.1 eV, has peaks of 5.4 at 4.3 eV, 1.3 at 6.6 eV and 1.4 at 7.7 eV.", "The remaining notes are on the crystal's structure and ground state.", "Its volume ends 5% smaller than in the measured structure from which it began. The calculation leaves out thermal and zero-point expansion."]}, "run_times": {"this_property": ["HSE06 single point with band energies (78 atoms, 12 k-points, bands at 6 k-points): 47 s on 32 vCPUs (Intel Xeon).", "r²SCAN+rVV10 single point with independent-particle optics (78 atoms, 24 k-points, 291 bands, k·p interpolation between the k-points): 27 s on 16 vCPUs (AMD EPYC).", "r²SCAN+rVV10 single point with independent-particle optics (78 atoms, 24 k-points, 1 k-point for the optics, 106 empty bands): 53 s on 16 vCPUs (Intel Xeon).", "Together these used 46 vCPU-minutes."]}}